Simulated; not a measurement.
{"reaction": "[Ce(H₂O)₈]³⁺ + C₂H₆O₂ ⇌ [Ce(C₂H₆O₂)(H₂O)₆]³⁺ + 2 H₂O", "what": "Binding of C₂H₆O₂, to give Ce(III) with 1 × ethylene glycol, at a net charge of +3", "ligand": {"name": "ethylene glycol", "as_a_neutral_molecule": "C₂H₆O₂", "SMILES_without_its_movable_protons,_and_with_its_donors_numbered": "[O-:1]CC[O-:2]"}, "about": "An equilibrium in water at 25 °C and infinite dilution, of the sort that decides what wet etches, cleans and polishes dissolve and keep in solution. A complex here has one central atom, and is given in its lowest form found, with whatever number of bound waters that has. Ions and ligands are crossed to fill series, so many of these species would really precipitate, polymerise or react further, or form too slowly to be seen, and none of that is considered.", "series": ["Binding of C₂H₆O₂, to give M(III) with 1 × ethylene glycol, at a net charge of +3", "Binding of L, with a charge of 0, to give Ce(III) with 1 × L, at a net charge of +3", "Binding of C₂H₆O₂, to give Ce(III) with n × ethylene glycol, at a net charge of +3"], "method": {"solvent": "There are two models of the water, both inside a continuum. The fuller one gives each solute 12 explicit outer waters, beyond any that are bound to its centre. The other has no outer waters. The continuum has no hydrogen bonds, and hydrates small or highly charged ions too weakly, so without outer waters a reaction that neutralises charge is often too favourable by many powers of ten.", "structures": "The learned potential OrbMol-v2, with a cheap continuum and corrections from DFT, searched the number of bound waters, the donors, the protons' places, the shape and the conformation. The lowest forms were then relaxed in B3LYP-D4 by PySCF, in C-PCM water with SMD's radii, with def2-SVP on H to F, def2-TZVP on heavier atoms (less the main groups' f functions), and diffuse functions on N, chalcogens and halogens. They were ranked by their free energy in ωB97M-V, the main method, less 8 kJ/mol for each bound water, which is our estimate of its gain from outer waters. The lowest was given outer waters, as were any close second and any likely form with one or two more bound waters, which may last only among outer ones. The lowest of those was then taken, by that method and the potential's vibrations, or by DFT's own where those were in doubt. It's used in every method. The model with no outer waters uses the form from which that cluster was begun, which needn't be its own lowest. Except under its clusters, a species is described below as it is with no outer waters.", "outer_waters": "The learned potential searched about 250 arrangements of the outer waters on that form, and B3LYP-D4 relaxed the whole of the likeliest cluster in which the solute keeps its protons and ligands. Its vibrations are from one-sided differences of DFT's forces, less the potential's estimate of their anharmonic error. A solute X has the chemical potential of X(H₂O)₁₂, less that of (H₂O)₁₂ at a twelfth of the liquid's concentration. One minimum so stands for the liquid's many arrangements. Bound waters may come off as it relaxes, which leaves more than 12 outer ones, and those further ones are subtracted at water's own chemical potential. The solute's conformation isn't searched again among the waters, so it may keep an inner hydrogen bond that they would really open. A free ligand, or an ion with only water's ligands, usually has the mean of two or three independent searches. Any CCSD(T) value with outer waters is ωB97M-V's, plus what CCSD(T) changes in the reaction without them, in which each proton is for this counted as H₃O⁺ less H₂O. There is none if a species has another form among the waters.", "free_energies": "All methods share the terms for nuclear motion: a rigid rotor with B3LYP-D4's unscaled harmonic vibrations, from differences of its forces, with Grimme's free-rotor entropy for modes under about 100 cm⁻¹. Small imaginary wavenumbers, which waters' nearly free turns often give, count as real. The terms include the spin's multiplicity and the symmetry number, which for a complex and its clusters is that of its donors on the nearest ideal polyhedron, halved if it's chiral and its ligand isn't. A linear complex has the whole molecule's, if that is larger. Other forms, conformers and orbital degeneracy aren't counted. Solutes are at 1 mol/L, and water is the pure liquid.", "stand_ins": "So it searched again, with a closed-shell element standing in for the centre, for the forms and outer waters of [Ce(H₂O)₈]³⁺, and for the forms and outer waters of [Ce(C₂H₆O₂)(H₂O)₆]³⁺. DFT relaxed both results with the real element, and the second was taken if it was clearly lower or a new form.", "energies": "Final energies are single points by PySCF, in the def2-TZVPD basis with density fitting, in SMD's continuum of water at 25 °C, with SMD18's radii for Br and I and at least 2 Å for each metal. Elements past Kr have def2's scalar-relativistic core potentials, and there is no other relativity, no spin–orbit coupling and no counterpoise correction. The second continuum is C-PCM, with 1.2 times the van der Waals radii (1.32 Å for H, and at least 2.4 Å for metals) and no surface tensions. The values in a vacuum are on the same structures. There most ions with two or more negative charges don't bind their last electrons, which only the basis holds in. Ce has def2-TZVP, with no diffuse functions. Open shells are unrestricted. Several fillings of the centre's open shell were tried where its levels lie close. ", "water": "With outer waters, a water molecule's chemical potential is the step from (H₂O)₁₂ to (H₂O)₁₃, by the means of about 16 searches of each. Without them, it's that of one molecule in the continuum, at 55.34 mol/L.", "properties": "Charges, spins and Wiberg's bond orders are of ωB97M-V's orbitals in SMD, in intrinsic atomic orbitals that are built on the free atoms' Hartree–Fock orbitals. The frontier levels are that calculation's too, where the lowest empty one is often a diffuse state, and the dipole is about the centre of mass.", "tests": "Of 464 species that were searched again with twice the starts, 13 came out over 14 kJ/mol lower with outer waters, which is 2.5 powers of ten in a constant, and 13 as much higher. The largest fall was 25 kJ/mol. Of 925 searches of outer waters on ions that had several, 1 ended over 25 kJ/mol above their middle one, or the lower of two. Such a stray is left out, but wouldn't be noticed in a complex with a ligand, which nearly always has only one. In 189 reactions with no outer waters, ωB97M-V/def2-QZVPPD was 2.9 kJ/mol from the main method on average (4.2% of their free energies' mean size). In 189 reactions with no outer waters, ωB97M-V by Psi4 was 0.9 kJ/mol from the main method on average (1.3% of their free energies' mean size).", "runs": "The runs below include those on rival forms, whose warnings needn't apply to the forms that are used."}, "results": [{"model": "with 12 outer waters", "equation": "[Ce(H₂O)₈]³⁺ + C₂H₆O₂ ⇌ [Ce(C₂H₆O₂)(H₂O)₆]³⁺ + 2 H₂O", "known_error": "Against 553 binding constants that were measured, or follow from measured constants, ωB97M-V's values with 12 outer waters were 2.5 powers of ten off on average (50% of their mean size), with a mean error of +1.8. The other methods' average misses were: PBE0-D3(BJ) 3.3, r²SCAN-D4 2.9, CCSD(T) 2.5 (on 131). Between like-charged cases that differ only in the ion or the ligand, the 2741 changes were off by 67% of their measured mean size, and 92% of the 1754 of a power of ten or more had the right sign. Within one oxidation state, the 2708 changes were off by 67% of their measured mean size, and 92% of the 1736 of a power of ten or more had the right sign. The check of ωB97M-V, whose marks were 2 powers of ten, 50% and 85%, was missed. For the 172 with a ligand that we class, like this one, as binding by two donors, the mean error was +2.3, with a standard deviation of 1.8. For the 12 with this ion, the mean error was +1.8, with a standard deviation of 2.0. Too few have this case's charges or this ligand to give an error for those.", "scatter": "Independent searches of one solute's outer waters scatter by about 6 kJ/mol, which here is a standard deviation of about 1.4 in the value.", "log₁₀ K of binding": {"ωB97M-V": 2.8, "PBE0-D3(BJ)": 3.6, "r²SCAN-D4": 2.8}, "agreement": "The 3 methods agree in sign, and span 0.8, or 29% of ωB97M-V's value. They share the structures and the model of the water, whose errors aren't in that spread."}, {"model": "with no outer waters", "equation": "[Ce(H₂O)₈]³⁺ + C₂H₆O₂ ⇌ [Ce(C₂H₆O₂)(H₂O)₆]³⁺ + 2 H₂O", "known_error": "Against 553 binding constants that were measured, or follow from measured constants, ωB97M-V's values with no outer waters were 9.3 powers of ten off on average (185% of their mean size), with a mean error of +9.3. The other methods' average misses were: PBE0-D3(BJ) 10.0, r²SCAN-D4 10.1, LC-ωPBE-D3(BJ) 10.4, CCSD(T) 9.1 (on 188). Between like-charged cases that differ only in the ion or the ligand, the 2741 changes were off by 121% of their measured mean size, and 93% of the 1754 of a power of ten or more had the right sign. Within one oxidation state, the 2708 changes were off by 120% of their measured mean size, and 93% of the 1736 of a power of ten or more had the right sign. The check of ωB97M-V, whose marks were 2 powers of ten, 50% and 85%, was missed. For the 172 with a ligand that we class, like this one, as binding by two donors, the mean error was +9.8, with a standard deviation of 4.6. For the 12 with this ion, the mean error was +8.8, with a standard deviation of 4.4. Too few have this case's charges or this ligand to give an error for those.", "log₁₀ K of binding": {"ωB97M-V": 0.0, "PBE0-D3(BJ)": -0.1, "r²SCAN-D4": -0.4, "LC-ωPBE-D3(BJ)": 0.6}, "agreement": "The 4 methods differ in sign, and span 1.0. They share the structures and the model of the water, whose errors aren't in that spread.", "in_another_continuum": {"ωB97M-V in C-PCM": -1.1}}], "free_energy's_parts_kJ_per_mol": {"ωB97M-V energy in a vacuum": -47.8, "ωB97M-V SMD solvation": 47.9, "B3LYP-D4 nuclear motion, with spin and symmetry": -0.3, "total with no outer waters": -0.2, "ωB97M-V change to the model with outer waters": -15.7, "total with 12 outer waters": -15.9}, "species": [{"species": "[Ce(H₂O)₈]³⁺", "spin": "doublet", "spins_tried": ["doublet"], "ωB97M-V_⟨S²⟩": 0.75, "coordination_number": 8, "shape": "square antiprismatic", "bonds_to_the_centre": [{"donor": "H₂O", "B3LYP-D4_lengths_Å": [2.553, 2.557, 2.558, 2.562, 2.57, 2.571, 2.587, 2.587], "ωB97M-V_bond_orders": [0.32, 0.32, 0.32, 0.32, 0.31, 0.31, 0.3, 0.3]}], "ωB97M-V_charges_e": {"Ce": 1.59, "H₂O, on average": 0.18}, "ωB97M-V_spin_on_the_centre": 1.0, "most_positive_proton": {"on": "O", "ωB97M-V_charge_e": 0.432, "B3LYP-D4_bond_length_Å": 0.971}, "ωB97M-V_levels_eV": {"highest filled": -9.406, "lowest empty": 0.148}, "ωB97M-V_dipole_D": 0.64, "ωB97M-V_SMD_solvation_energy_kJ_per_mol": -1853.2, "B3LYP-D4_zero_point_energy_kJ_per_mol": 493.0, "symmetry_number": 8, "searched": {"relaxations by the learned potential": 528, "constitutions ranked by DFT": 22, "forms that DFT began to relax": 13}, "other_forms": [{"form": "[Ce(H₂O)₉]³⁺", "spin": "doublet", "shape": "tricapped trigonal prismatic", "donors": {"H₂O": 9}, "free_energy_above_it_with_no_outer_waters_kJ_per_mol": {"ωB97M-V": -2.5, "PBE0-D3(BJ)": 3.0, "r²SCAN-D4": -5.6, "LC-ωPBE-D3(BJ)": 4.5}}, {"form": "[Ce(H₂O)₇]³⁺", "spin": "doublet", "shape": "capped octahedral", "donors": {"H₂O": 7}, "free_energy_above_it_with_no_outer_waters_kJ_per_mol": {"ωB97M-V": 10.2, "PBE0-D3(BJ)": 6.1, "r²SCAN-D4": 14.4, "LC-ωPBE-D3(BJ)": 4.2}}], "forms_compared_with_outer_waters": {"about": "Each is from its own search, and as DFT left it. ", "forms": [{"form": "[Ce(H₂O)₈]³⁺", "spin": "doublet", "shape": "square antiprismatic", "donors": {"H₂O": 8}}, {"form": "[Ce(H₂O)₉]³⁺", "spin": "doublet", "shape": "capped square antiprismatic", "donors": {"H₂O": 9}}]}, "its_clusters_with_outer_waters": [{"hydrogen_bonds_given_to_the_outer_waters": 15, "hydrogen_bonds_taken_from_them": 6, "ωB97M-V_charge_on_them_e": 0.63, "B3LYP-D4_bonds_to_the_centre_Å": {"H₂O": [2.527, 2.54, 2.597, 2.598, 2.6, 2.601, 2.615, 2.618]}, "ωB97M-V_chemical_potential_less_that_with_no_outer_waters_kJ_per_mol": -4.1}, {"hydrogen_bonds_given_to_the_outer_waters": 15, "hydrogen_bonds_taken_from_them": 2, "ωB97M-V_charge_on_them_e": 0.85, "B3LYP-D4_bonds_to_the_centre_Å": {"H₂O": [2.527, 2.531, 2.538, 2.554, 2.568, 2.568, 2.625, 2.665]}, "ωB97M-V_chemical_potential_less_that_with_no_outer_waters_kJ_per_mol": -20.2}]}, {"species": "C₂H₆O₂", "spin": "singlet", "the_ligands'_movable_protons_are_on": {"alcohol O": 2}, "most_positive_proton": {"on": "O", "ωB97M-V_charge_e": 0.4, "B3LYP-D4_bond_length_Å": 0.97}, "ωB97M-V_most_negative_donor's_charge_e": -0.66, "ωB97M-V_levels_eV": {"highest filled": -10.149, "lowest empty": 1.141}, "ωB97M-V_dipole_D": 3.26, "ωB97M-V_SMD_solvation_energy_kJ_per_mol": -40.4, "B3LYP-D4_zero_point_energy_kJ_per_mol": 222.2, "symmetry_number": 1, "searched": {"relaxations by the learned potential": 132, "constitutions ranked by DFT": 1, "forms that DFT began to relax": 4}, "its_clusters_with_outer_waters": [{"hydrogen_bonds_given_to_the_outer_waters": 2, "hydrogen_bonds_taken_from_them": 3, "ωB97M-V_charge_on_them_e": -0.06, "ωB97M-V_chemical_potential_less_that_with_no_outer_waters_kJ_per_mol": 10.6}, {"hydrogen_bonds_given_to_the_outer_waters": 2, "hydrogen_bonds_taken_from_them": 3, "ωB97M-V_charge_on_them_e": -0.03, "ωB97M-V_chemical_potential_less_that_with_no_outer_waters_kJ_per_mol": 19.2}, {"hydrogen_bonds_given_to_the_outer_waters": 2, "hydrogen_bonds_taken_from_them": 3, "ωB97M-V_charge_on_them_e": -0.04, "ωB97M-V_chemical_potential_less_that_with_no_outer_waters_kJ_per_mol": 11.1}]}, {"species": "[Ce(C₂H₆O₂)(H₂O)₆]³⁺", "spin": "doublet", "spins_tried": ["doublet"], "ωB97M-V_⟨S²⟩": 0.75, "coordination_number": 8, "shape": "distorted square antiprismatic", "bonds_to_the_centre": [{"donor": "alcohol OH of C₂H₆O₂", "B3LYP-D4_lengths_Å": [2.576, 2.607], "ωB97M-V_bond_orders": [0.31, 0.29]}, {"donor": "H₂O", "B3LYP-D4_lengths_Å": [2.547, 2.551, 2.554, 2.561, 2.564, 2.578], "ωB97M-V_bond_orders": [0.33, 0.33, 0.32, 0.32, 0.32, 0.31]}], "ωB97M-V_charges_e": {"Ce": 1.58, "C₂H₆O₂": 0.35, "H₂O, on average": 0.18}, "ωB97M-V_spin_on_the_centre": 1.0, "the_ligands'_movable_protons_are_on": {"alcohol O, bound to the centre": 2}, "most_positive_proton": {"on": "O", "ωB97M-V_charge_e": 0.433, "B3LYP-D4_bond_length_Å": 0.971}, "ωB97M-V_levels_eV": {"highest filled": -9.407, "lowest empty": 0.21}, "ωB97M-V_dipole_D": 5.34, "ωB97M-V_SMD_solvation_energy_kJ_per_mol": -1784.2, "B3LYP-D4_zero_point_energy_kJ_per_mol": 599.7, "symmetry_number": 1.0, "searched": {"relaxations by the learned potential": 880, "constitutions ranked by DFT": 50, "forms that DFT began to relax": 20}, "other_forms": [{"form": "[Ce(C₂H₆O₂)(H₂O)₈]³⁺", "spin": "doublet", "shape": "tricapped trigonal prismatic", "donors": {"alcohol OH of C₂H₆O₂": 1, "H₂O": 8}, "the_ligands'_movable_protons_are_on": {"alcohol O, bound to the centre": 1, "alcohol O": 1}, "free_energy_above_it_with_no_outer_waters_kJ_per_mol": {"ωB97M-V": 3.5, "PBE0-D3(BJ)": 5.7, "r²SCAN-D4": -3.1, "LC-ωPBE-D3(BJ)": 13.9}}, {"form": "[Ce(C₂H₆O₂)(H₂O)₇]³⁺", "spin": "doublet", "shape": "square antiprismatic", "donors": {"alcohol OH of C₂H₆O₂": 1, "H₂O": 7}, "the_ligands'_movable_protons_are_on": {"alcohol O, bound to the centre": 1, "alcohol O": 1}, "free_energy_above_it_with_no_outer_waters_kJ_per_mol": {"ωB97M-V": 11.3, "PBE0-D3(BJ)": 8.2, "r²SCAN-D4": 8.9, "LC-ωPBE-D3(BJ)": 14.6}}], "B3LYP-D4_harmonic_wavenumbers_cm⁻¹": "22i 41 54 60 70 79 81 84 95 100 107 118 120 122 124 134 145 171 183 190 200 218 229 237 242 244 248 256 260 270 274 286 288 294 339 350 376 384 389 397 402 409 433 557 877 894 1031 1064 1095 1190 1217 1258 1299 1397 1463 1473 1480 1559 1560 1569 1573 1577 1585 3053 3055 3113 3122 3751 3752 3754 3756 3756 3757 3768 3774 3830 3832 3833 3835 3836 3837", "B3LYP-D4_atoms_Å": "Ce 0.000 0.000 0.000; O 2.514 -0.527 0.195; C 3.179 -1.148 -0.921; C 2.308 -2.291 -1.376; O 1.003 -1.752 -1.649; H 3.311 -0.410 -1.729; H 4.166 -1.527 -0.613; H 2.234 -3.059 -0.589; H 2.733 -2.746 -2.284; O -1.777 -0.447 -1.775; O -0.813 2.436 0.232; O -0.146 -2.276 1.150; O 0.738 0.714 2.345; O 1.036 1.403 -1.856; O -2.265 -0.044 1.201; H 3.039 0.220 0.525; H 0.389 -2.470 -1.871; H -2.607 -0.868 -1.499; H -1.501 -0.914 -2.580; H -1.395 2.653 0.977; H -0.158 3.151 0.194; H 0.646 -2.836 1.118; H -0.440 -2.292 2.075; H 0.085 1.162 2.907; H 1.152 0.042 2.910; H 1.530 0.906 -2.528; H 0.462 2.013 -2.347; H -2.733 -0.895 1.190; H -2.252 0.230 2.133", "forms_compared_with_outer_waters": {"about": "Each is from its own search, and as DFT left it. Their free energies are by ωB97M-V and the learned potential's vibrations, and are unsure by about 10 kJ/mol. ", "forms": [{"form": "[Ce(C₂H₆O₂)(H₂O)₆]³⁺", "spin": "doublet", "shape": "dodecahedral", "donors": {"alcohol OH of C₂H₆O₂": 2, "H₂O": 6}, "the_ligands'_movable_protons_are_on": {"alcohol O, bound to the centre": 2}, "free_energy_kJ_per_mol": 0}, {"form": "[Ce(C₂H₆O₂)(H₂O)₈]³⁺", "spin": "doublet", "shape": "capped square antiprismatic", "donors": {"alcohol OH of C₂H₆O₂": 1, "H₂O": 8}, "the_ligands'_movable_protons_are_on": {"alcohol O, bound to the centre": 1, "alcohol O": 1}, "free_energy_kJ_per_mol": 21}]}, "its_clusters_with_outer_waters": [{"hydrogen_bonds_given_to_the_outer_waters": 14, "hydrogen_bonds_taken_from_them": 3, "ωB97M-V_charge_on_them_e": 0.74, "B3LYP-D4_bonds_to_the_centre_Å": {"alcohol OH of C₂H₆O₂": [2.562, 2.685], "H₂O": [2.515, 2.521, 2.536, 2.57, 2.596, 2.6]}, "ωB97M-V_chemical_potential_less_that_with_no_outer_waters_kJ_per_mol": -32.3}], "the_first_cluster's_B3LYP-D4_atoms_Å": "Ce 0.000 0.000 0.000; O 2.662 -0.338 0.083; C 3.225 -0.963 -1.080; C 2.461 -2.247 -1.302; O 1.066 -1.935 -1.297; H 3.119 -0.290 -1.943; H 4.293 -1.182 -0.922; H 2.681 -2.971 -0.500; H 2.755 -2.691 -2.267; O -1.773 -0.729 -1.638; O -0.666 2.480 -0.116; O -0.041 -1.996 1.659; O 0.986 1.205 2.082; O 0.673 1.014 -2.201; O -2.283 0.172 1.090; H 3.061 0.553 0.243; H 0.543 -2.749 -1.506; H -2.491 -1.248 -1.207; H -1.523 -1.218 -2.457; H -0.843 2.819 0.788; H 0.102 2.989 -0.462; H 0.901 -2.215 1.853; H -0.419 -1.746 2.538; H 0.342 1.886 2.396; H 1.274 0.696 2.878; H 0.985 0.484 -2.976; H 1.190 1.844 -2.137; H -2.856 -0.601 0.896; H -2.421 0.420 2.035; O -0.413 -4.119 -1.890; H -0.893 -4.190 -1.025; H 0.080 -4.946 -1.998; O -0.964 -2.221 -3.798; H -0.823 -3.034 -3.261; H -1.593 -2.461 -4.495; O 1.704 3.382 -1.244; H 1.988 4.246 -1.576; H 2.351 3.119 -0.547; O -3.507 -2.053 0.031; H -2.971 -2.854 0.250; H -4.425 -2.347 -0.070; O 2.643 -2.021 2.243; H 2.800 -1.411 1.482; H 3.322 -2.710 2.189; O -0.786 -1.185 4.195; H -1.001 -1.864 4.852; H 0.141 -0.899 4.389; O -2.417 0.917 3.710; H -3.236 0.917 4.226; H -1.866 0.164 4.044; O -1.006 2.976 2.620; H -1.596 2.358 3.116; H -0.908 3.768 3.169; O 1.789 -0.357 4.182; H 2.408 -0.065 4.868; H 2.263 -1.023 3.627; O 3.142 2.220 0.769; H 3.873 2.560 1.307; H 2.404 2.007 1.394; O 1.213 -0.584 -4.334; H 0.486 -1.235 -4.198; H 2.030 -1.099 -4.247; O -1.606 -3.933 0.539; H -0.993 -3.313 1.010; H -1.719 -4.698 1.123"}], "run_times": ["a search by a learned potential (OrbMol-v2, with a cheap continuum), with single points by B3LYP-D4 in C-PCM water in PySCF, 4 runs (3 to 38 atoms): 18 to 946 s each on 8 vCPUs (AMD EPYC, Intel Xeon).", "relaxation of the likeliest forms by B3LYP-D4 in C-PCM water, in PySCF, 7 runs (28 to 38 atoms): 465 to 3,109 s each on 16 vCPUs (AMD EPYC, Intel Xeon).", "a search by a learned potential (OrbMol-v2, with a cheap continuum), with single points and forces by B3LYP-D4 in C-PCM water in PySCF, 3 runs (31 to 38 atoms): 680 to 2,296 s each on 8 vCPUs (AMD EPYC, Intel Xeon).", "a search by a learned potential (OrbMol-v2, with a cheap continuum and a closed-shell stand-in for the centre), with single points by B3LYP-D4 in C-PCM water in PySCF, 2 runs (28 to 38 atoms): 506 to 1,627 s each on 8 vCPUs (AMD EPYC).", "a search by a learned potential (OrbMol-v2, with a cheap continuum and a closed-shell stand-in for the centre), with single points and forces by B3LYP-D4 in C-PCM water in PySCF, 2 runs (28 to 35 atoms): 740 to 1,669 s each on 8 vCPUs (AMD EPYC).", "relaxation of the likeliest forms by B3LYP-D4 in C-PCM water, in PySCF (19 atoms): 372 s on 8 vCPUs (AMD EPYC).", "relaxation of the likeliest forms by B3LYP-D4 in C-PCM water, in PySCF, 2 runs (3 to 10 atoms): 17 to 72 s each on 4 vCPUs (AMD EPYC).", "vibrations by B3LYP-D4 in C-PCM water, in PySCF, 2 runs (3 to 10 atoms): 5 to 59 s each on 4 vCPUs (AMD EPYC).", "def2-TZVPD single points in PySCF, in four functionals in SMD water, and in ωB97M-V also in C-PCM and a vacuum, 7 runs (3 to 25 atoms): 11 to 1,155 s each on 4 vCPUs (AMD EPYC, Intel Xeon).", "def2-TZVPD single points in PySCF, in four functionals in SMD water, and in ωB97M-V also in C-PCM and a vacuum, 9 runs (28 to 35 atoms): 748 to 1,845 s each on 8 vCPUs (AMD EPYC, Intel Xeon).", "vibrations by B3LYP-D4 in C-PCM water, in PySCF, 6 runs (28 to 35 atoms): 993 to 1,777 s each on 32 vCPUs (AMD EPYC, Intel Xeon).", "vibrations by B3LYP-D4 in C-PCM water, in PySCF, 2 runs (22 to 25 atoms): 736 to 1,107 s each on 16 vCPUs (AMD EPYC).", "a search of outer waters by a learned potential (OrbMol-v2, with a cheap continuum), 9 runs (46 to 71 atoms): 451 to 1,706 s each on 32 vCPUs (AMD EPYC, Intel Xeon).", "relaxation with outer waters by B3LYP-D4 in C-PCM water, in PySCF, 12 runs (61 to 71 atoms): 1,298 to 2,666 s each on 32 vCPUs (AMD EPYC, Intel Xeon).", "a search of outer waters by a learned potential (OrbMol-v2, with a cheap continuum), with a closed-shell stand-in for the centre, 6 runs (61 to 71 atoms): 1,698 to 2,475 s each on 32 vCPUs (AMD EPYC).", "def2-TZVPD single points in PySCF, in three functionals in SMD water, 5 runs (61 to 65 atoms): 1,321 to 1,954 s each on 32 vCPUs (AMD EPYC, Intel Xeon).", "vibrations with outer waters by B3LYP-D4 in C-PCM water, in PySCF, 19 runs (46 to 65 atoms): 1,143 to 3,844 s each on 32 vCPUs (AMD EPYC, Intel Xeon).", "relaxation with outer waters by B3LYP-D4 in C-PCM water, in PySCF, 3 runs (46 atoms): 384 to 1,064 s each on 16 vCPUs (AMD EPYC, Intel Xeon).", "def2-TZVPD single points in PySCF, in three functionals in SMD water, 3 runs (46 atoms): 429 to 596 s each on 16 vCPUs (AMD EPYC, Intel Xeon).", "def2-TZVPD single points in PySCF, in three functionals in SMD water (71 atoms): 1,573 s on 60 vCPUs (Intel Xeon)."]}